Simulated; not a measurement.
{"formula": "Ta2NiS5", "space_group": "Cmcm", "property": "relaxed structure and formation energy", "method": {"name": "r²SCAN+rVV10", "program": "dft", "known_error": "On layered crystals in our tests, it missed measured formation enthalpies by 0.08 eV per atom and volumes by 1.9% on average. Its competing phases and elements may have used any of our builds. Put on one zero, their energies agreed within 0.13 meV per atom in nine of ten, but about one magnetic run in fifty ended in another state."}, "notes": ["A learned potential took the relaxation's first steps, and DFT finished it. No distortion of lower symmetry was looked for, except any that an order of spins or orbitals brings, so the crystal may be unstable against one.", "The values with spin–orbit coupling rest on a further run, with no atom moved. All the others leave it out.", "The hull is built from a list of measured and predicted phases of these elements, in the same method. Most of those were relaxed by a learned potential and then loosely by DFT, which in a few left the potential's cell as it was.", "In our tests the cohesive energies of 22 transition metals missed by 0.4 eV per atom on average, and a compound carries its elements' errors in proportion.", "A label such as S1 counts that element's sites, in the structure's order.", "The formation energy is relative to ferromagnetic fcc Ni, bcc Ta and orthorhombic S₈.", "Our list of phases has no other structure of this formula, so none was compared."], "caution": "Some of these results are doubtful; see the notes after them.", "values": {"formation_energy_eV_per_atom": -1.065, "energy_above_hull_meV_per_atom": 1, "cohesive_energy_eV_per_atom": 5.69, "band_gap_eV": 0.0, "states_at_fermi_level_per_eV_per_atom": 0.1, "unenhanced_sommerfeld_coefficient_mJ_per_K2_per_mol_of_atoms": 0.24, "density_g_per_cm3": 6.12, "volume_Å3_per_atom": 19.7, "magnetic_order": "none", "formation_energy_with_spin_orbit_eV_per_atom": -1.061, "band_gap_with_spin_orbit_eV": 0.0, "states_at_fermi_level_with_spin_orbit_per_eV_per_atom": 0.09, "dimensions_of_bonding": 2, "is_polar": false, "nearest_neighbours_Å": {"Ni–S": 2.21, "Ta–S": 2.42}, "neighbours": {"Ni": "4 S (2 at 2.21 and 2 at 2.25 Å) and 4 Ta at 2.74 Å [NiS₄ tetrahedron, angles 99 to 114°]", "Ta": "6 S at 2.42 to 2.56 Å and 2 Ni at 2.74 Å [TaS₆ octahedron, angles 83 to 101°]", "S1": "2 Ni at 2.25 Å and 2 Ta at 2.44 Å", "S2": "1 Ni at 2.21 Å and 2 Ta at 2.42 Å", "S3": "3 Ta (2 at 2.49 and 1 at 2.56 Å)"}, "shortest_distances_of_other_pairs_Å": {"Ni–Ni": 3.41, "Ta–Ta": 3.41}, "lowest_mixture_of_other_formulas": [{"formula": "NiTa4S8", "space_group": "P6_3/mmc", "share_of_atoms": 0.542, "formation_energy_eV_per_atom": -1.192, "structure_is_by_analogy": true}, {"formula": "Ta2Ni3S8", "space_group": "Pbam", "share_of_atoms": 0.271, "formation_energy_eV_per_atom": -0.875, "structure_is_from": "the Materials Project"}, {"formula": "Ta2NiS6", "space_group": "C2/m", "share_of_atoms": 0.188, "formation_energy_eV_per_atom": -0.981, "structure_is_by_analogy": true}], "energy_above_that_mixture_meV_per_atom": 1}, "measured": ["Measured: band gap 0.3 eV (single crystal, 15 K, electronic Raman scattering)."], "structure": {"cell": {"a": 3.415, "b": 12.221, "c": 15.107}, "sites": [["Ni", "4c", 0, 0.2003, 0.25], ["Ta", "8f", 0, 0.2777, 0.6092], ["S", "4c", 0, 0.8196, 0.25], ["S", "8f", 0, 0.0862, 0.1368], ["S", "8f", 0, 0.3512, 0.0493]], "relaxed_in": "r²SCAN+rVV10", "before_relaxation": {"source": "a calculated one from the Materials Project", "space_group": "Cmcm", "cell": {"a": 3.43, "b": 12.67, "c": 15.162}, "sites": [["Ni", "4c", 0, 0.1992, 0.25], ["Ta", "8f", 0, 0.2782, 0.609], ["S", "4c", 0, 0.8138, 0.25], ["S", "8f", 0, 0.0904, 0.1361], ["S", "8f", 0, 0.3467, 0.0501]]}}, "notes_on_the_results": {"notes": ["The states at the Fermi level are averaged over about 0.1 eV. Its bands overlap so little that this average may be what gives it most of them, so they and the Sommerfeld coefficient are only rough.", "Through its 4 S, Ni shares edges with 4 Ta, and corners with 2 Ni (Ni–S–Ni 99°). Through its 6 S, Ta shares edges with 2 Ni and 4 Ta, and a corner with 1 Ta (Ta–S–Ta 122°).", "The strongest bonds, judged by their lengths, form layers, and the shortest contact between those is S–S at 3.59 Å.", "The relaxed crystal is itself among the listed phases, one from the Materials Project, and the Materials Project or the COD lists a sample in its space group.", "No lower state came from starting with parallel or opposed spins.", "Any gap is under 0.05 eV, as the valence and conduction bands touch or nearly do.", "With spin–orbit coupling any gap is at most 0.02 eV.", "Its bands, in r²SCAN+rVV10, touch or overlap only slightly, and that functional can close a real gap."]}, "run_times": {"relaxation_and_ground_state": ["r²SCAN+rVV10 single point, 2 runs (16 atoms): 13 s (120 k-points, light settings) and 15 s (40 k-points, spin-polarised) on 4 vCPUs (AMD EPYC).", "r²SCAN+rVV10 single point, 7 runs (light settings): from 6 s (16 atoms, 180 k-points) to 39 s (32 atoms, 60 k-points, spin-polarised) on 16 vCPUs, summing to 2.4 min.", "r²SCAN+rVV10 relaxation, 3 runs (16 atoms): from 13 s (300 k-points, 2 steps) to 20 s (225 k-points, 2 steps) on 16 vCPUs, summing to 53 s.", "r²SCAN+rVV10 single point with band energies, 4 runs (16 atoms, 160 k-points): from 8 s (bands at 7 k-points) to 30 s (bands at 430 k-points) on 16 vCPUs (AMD EPYC), summing to 70 s.", "r²SCAN+rVV10 single point with density of states (16 atoms, 54 k-points, 432-point k-mesh for the density of states): 10 s on 16 vCPUs (AMD EPYC).", "r²SCAN+rVV10+SOC single point with density of states (16 atoms, 54 k-points, 432-point k-mesh for the density of states): 2.2 min on 16 vCPUs (AMD EPYC).", "r²SCAN+rVV10+SOC single point with band energies (16 atoms, 54 k-points, bands at 13 k-points): 17 s on 16 vCPUs (AMD EPYC).", "Together these used 1.9 vCPU-hours."]}}